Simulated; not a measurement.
{"formula": "Nb2VW", "space_group": "Fm-3m", "property": "magnetic ground state among collinear orders", "method": {"name": "r²SCAN", "program": "dft", "known_error": "On metals of V to Ni other than oxides and halides in our tests, it told rightly whether a magnet has a net moment or is an antiferromagnet in 82 of 96, made strong magnets' net moments 14% too large on average, and gave moments to 13 of 22 that have no magnetic order. Its competing phases and elements may have used any of our builds. Put on one zero, their energies agreed within 0.13 meV per atom in nine of ten, but about one magnetic run in fifty ended in another state."}, "notes": ["The moments are spins alone, and a site's is that within a sphere whose radius is about 0.4 of its atom's shortest bond.", "The values with spin–orbit coupling rest on a further run, with no atom moved and the spins started along c. All the others leave it out.", "Plain r²SCAN's moments in the antiferromagnetic metals that we tested were about right where the measured ones are large, but 1 to 2 μB too high where those are about 2 μB or less. Plain r²SCAN also gives moments, small or large, to many metals that have no magnetic order."], "caution": "Some of these results are doubtful; see the notes after them.", "values": {"magnetic_order": "antiferromagnetic", "kind_of_order_is_decided_in_this_method": true, "net_moment_μB_per_formula_unit": 0.0, "site_moments_μB": {"Nb": [0.1, -0.1], "V": [1.44, -1.44]}, "with_spin_orbit": {"sizes_of_spin_moments_μB": {"V": 1.41}}, "without_it_on_the_same_k_points": {"sizes_of_spin_moments_μB": {"V": 1.41}}, "list_of_orders": [{"order": "the ground state's order (spins opposed in half of the V–V pairs at 4.53 Å and all at 6.41 Å)", "energy_meV_per_magnetic_atom": -45}, {"order": "spins opposed in 2/3 of the V–V pairs at 4.53 Å and 1/3 at 6.41 Å (1.1 μB on V)", "energy_meV_per_magnetic_atom": -4.6}, {"order": "parallel spins (1.1 μB on V)", "energy_meV_per_magnetic_atom": 0}, {"order": "spins opposed in 2/3 of the V–V pairs at 4.53 Å and none at 6.41 Å (1.0 μB on V)", "energy_meV_per_magnetic_atom": 19.8}]}, "structure": {"cell": {"a": 6.426}, "sites": [["Nb", "8c", 0.25, 0.25, 0.25], ["V", "4a", 0, 0, 0], ["W", "4b", 0.5, 0.5, 0.5]], "relaxed_in": "r²SCAN", "starting_structure": "a calculated one from the Alexandria database"}, "ground_state": {"method": "r²SCAN", "program": "dft", "energy_above_hull_meV_per_atom": 55}, "notes_on_the_results": {"notes": ["By their coarse meshes of k-points, the list's energies can be several meV off.", "Spins are opposed in half of the V–V pairs at 4.54 Å and in all at 6.43 Å. The spins form alternating (111) layers, 3.7 Å apart.", "This is the lowest state found from five collinear starts. The list's distances and energies, per V, are from rougher runs with fewer k-points, on the structure relaxed from parallel spins. With the two compared states relaxed and with the full k-points, this state lies 46 meV per V below parallel spins. The list leaves out the state without moments, which lies at +26.", "In its magnetic order, a distortion strains the crystal by up to 0.3%, which is averaged out in the structure that is given."]}}